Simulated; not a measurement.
{"formula": "ZnInON", "space_group": "Pmc2_1", "property": "second-order optical susceptibility", "method": {"name": "r²SCAN perturbation theory to third order, for the electrons at low frequency with the ions held", "program": "The DFT code, with our own scripts for the figures over directions", "known_error": "The error of these figures isn't known, since our tests against measurement counted no such run."}, "notes": ["The response has local fields but no excitons, and keeps r²SCAN's own gap, which is about 0.5 eV on its k-mesh, though a mesh can miss the band edges.", "r²SCAN can make the gap of an oxide of Zn far too narrow and the electrons' response too large, as in our tests it made ZnO's d₃₃ three times what Zu et al. (arXiv:2304.14532) measured.", "The remaining notes are on the crystal's structure and ground state.", "The gap of an oxide of Zn, Cd, In or tetravalent Sn in r²SCAN is often half the real one."], "caution": "Some of these results are doubtful; see the notes after them.", "values": {"powder_d_pm_per_V": null, "largest_d_with_pump_and_harmonic_polarised_alike_pm_per_V": null}, "structure": {"cell": {"a": 3.48, "b": 5.803, "c": 5.474}, "sites": [["Zn", "2a", 0, 0.1532, 0], ["In", "2b", 0.5, 0.3176, 0.4899], ["O", "2b", 0.5, 0.3267, 0.8824], ["N", "2a", 0, 0.1616, 0.3601]], "relaxed_in": "r²SCAN", "starting_structure": "a calculated one from the Open Quantum Materials Database"}, "ground_state": {"method": "r²SCAN", "program": "dft", "energy_above_hull_meV_per_atom": 58, "magnetic_order": "none"}, "notes_on_the_results": {"notes": ["This run failed a check, so its figures are only in these notes, as calculated, and aren't given as values. In r²SCAN the least direct gap is only 0.49 eV, under our limit of 0.7 eV, below which a response of third order depends strongly on the gap, and may not be converged.", "d = χ⁽²⁾/2 in pm/V, with x, y and z along a, b and c: d₃₂ = +42.0, d₃₃ = −29.8, d₃₁ = +11.4, and symmetry gives the rest.", "Kurtz and Perry's root mean square over orientations, as for a powder, is 28.6 pm/V. With the pump and its harmonic polarised alike, d reaches 43.6 pm/V, at θ = 59° from z and φ = 90° from x.", "The electrons' refractive index at low frequency is 2.569 for light polarised along a, 2.634 along b and 2.701 along c. Miller's ratio, the powder's d over the cube of the mean susceptibility of 5.94, is 0.136 pm/V. The run bounds its own numerical error at 0.13 pm/V in an entry of d."]}, "run_times": {"this_property": ["r²SCAN DFPT Raman tensors and χ⁽²⁾ with their ground state (8 atoms, 140 k-points, 1,170-point k-mesh for the density and further k-points of its own for the field's response): 7.0 min on 16 vCPUs (Intel Xeon)."]}}